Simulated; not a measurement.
{"formula": "HfTiAu4", "space_group": "P4/mmm", "property": "magnetic ground state among collinear orders", "method": {"name": "r²SCAN", "program": "dft", "known_error": "On metals with no moment on V to Ni or in an f shell in our tests, it told rightly whether a magnet has a net moment or is an antiferromagnet in 4 of 7, gave moments to 7 of 18 that have no magnetic order, and made weak magnets' moments several times too large. Its competing phases and elements may have used any of our builds. Put on one zero, their energies agreed within 0.13 meV per atom in nine of ten, but about one magnetic run in fifty ended in another state."}, "notes": ["The moments are spins alone, and a site's is that within a sphere whose radius is about 0.4 of its atom's shortest bond.", "The values with spin–orbit coupling rest on a further run, with no atom moved and the spins started along c. All the others leave it out.", "The polarisation is averaged over about 0.1 eV.", "r²SCAN can give a metal moments that are too large, or that the real one lacks, and can choose the wrong order."], "caution": "Some of these results are doubtful; see the notes after them.", "structure": {"cell": {"a": 3.506, "c": 8.623}, "sites": [["Hf", "1a", 0, 0, 0], ["Ti", "1d", 0.5, 0.5, 0.5], ["Au", "2g", 0, 0, 0.3377], ["Au", "2h", 0.5, 0.5, 0.1698]], "relaxed_in": "r²SCAN", "starting_structure": "a calculated one from the Alexandria database"}, "values": {"magnetic_order": "ferromagnetic", "kind_of_order_is_decided_in_this_method": false, "net_moment_μB_per_formula_unit": 0.63, "magnetisation_T": 0.07, "site_moments_μB": {"Hf": -0.07, "Ti": 0.66}, "spin_polarisation_at_fermi_level_percent": 17, "with_spin_orbit": {"sizes_of_spin_moments_μB": {"Ti": 0.65}, "net_spin_moment_μB_per_formula_unit": 0.7}, "without_it_on_the_same_k_points": {"sizes_of_spin_moments_μB": {"Ti": 0.67}, "net_spin_moment_μB_per_formula_unit": 0.71}, "list_of_orders": [{"order": "spins opposed in none of the Ti–Ti pairs at 3.51 Å, none at 4.96 Å and all at 8.62 Å", "energy_meV_per_magnetic_atom": -1.7}, {"order": "spins opposed in none of the Ti–Ti pairs at 3.51 Å, none at 4.96 Å and half at 8.62 Å", "energy_meV_per_magnetic_atom": -0.3}, {"order": "parallel spins", "energy_meV_per_magnetic_atom": 0}, {"order": "spins opposed in 1/4 of the Ti–Ti pairs at 3.51 Å, half at 4.96 Å and all at 8.62 Å", "energy_meV_per_magnetic_atom": 7.5}, {"order": "spins opposed in all of the Ti–Ti pairs at 3.51 Å, none at 4.96 Å and all at 8.62 Å", "energy_meV_per_magnetic_atom": 67}]}, "ground_state": {"method": "r²SCAN", "program": "dft", "energy_above_hull_meV_per_atom": 4}, "notes_on_the_results": {"notes": ["By their coarse meshes of k-points, the list's energies can be several meV off.", "The magnetic order is undecided, since the lowest states are too close to rank with confidence. One of them has opposed spins and no net moment, and the values are for another.", "This is the lowest state found from ten collinear starts. The list's distances and energies, per Ti, are from rougher runs with fewer k-points, on the structure relaxed from parallel spins. With the full k-points, and relaxed only where that promised a gain, the best other state lies within 0.1 meV per Ti of it. The list leaves out further states, from +29 up."]}}